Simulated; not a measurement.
{"formula": "MgB2", "space_group": "P6/mmm", "property": "the optical frequencies, with the atoms that move in each", "method": {"name": "lattice dynamics at Γ, starting from the crystal as relaxed in revPBE+D3", "program": "our DFT code", "run_in": "revPBE+D3", "as_run": ["Our DFT code calculated the vibrations at Γ by perturbation theory in revPBE+D3, for the relaxed crystal."], "in_general": "The harmonic frequencies at the zone centre of the primitive cell are calculated in the ground state's own method and magnetic order, for a metal or an insulator. They leave out the longitudinal shift, anharmonicity and the rest of the zone, so they can't show that a crystal is stable. Against 15 or more crystals' measurements, r²SCAN's and HSE06's highest frequency was typically 2 or 3% off, more if soft. Our DFT code gives the force constants, or VASP the forces on displaced atoms, from which our own scripts take them. The scripts impose the crystal's symmetry and the acoustic sum rule, and find the modes."}, "notes": ["Our DFT code calculated the vibrations at Γ by perturbation theory in revPBE+D3, for the relaxed crystal."], "values": {"lowest_optical_vibration_at_Γ_in_cm⁻¹": 366, "highest_vibration_at_Γ_without_the_longitudinal_shift_in_cm⁻¹": 706}, "structure": {"cell": {"a": 3.036, "c": 3.443}, "sites": [["Mg", "1a", 0, 0, 0], ["B", "2d", "1/3", "2/3", 0.5]], "relaxed_in": "revPBE+D3", "starting_structure": "a measured one from the Crystallography Open Database"}, "notes_on_the_results": {"notes": ["Optical vibrations at Γ in cm⁻¹, each with the element that has the largest share of its kinetic energy: 366 (×2, 53% B), 449 (53% B), 647 (×2, 100% B), 706 (100% B).", "Each element's frequency in cm⁻¹, if one of its atoms moved in every primitive cell, all in step, with the other atoms held, as a root mean square over sites and directions: Mg 271 and B 514. That leaves out the forces between an atom and its own copies, the nearest 3.0 Å away, so an atom that moved alone could be far faster. The root mean square of all the frequencies at Γ, with the three acoustic ones as zero, is 448 cm⁻¹."]}, "run_times": {"this_calculation": ["Our DFT code, revPBE+D3 DFPT Γ-point phonons with their ground state (3 atoms, 9,196 k-points): 22 s on 16 vCPUs (AMD EPYC)."]}}